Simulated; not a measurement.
{"material": "SnSe₂ on GeI₂", "family": "stacked monolayers of unlike semiconductors", "design": {"first": "GeI2", "second": "SnSe2"}, "what": "The band offsets of one monolayer on another. The barrier for an electron is the second sheet's conduction edge less the first's, and for a hole the first's valence edge less the second's. Where a sheet's two faces are of different elements, the one named last faces the other sheet. A polar sheet's free structure may be given either way up. No sheet's stability was tested. Structures are Cartesian, in Å.", "method": "Each free sheet is relaxed in r²SCAN+rVV10 within its structure type, after a rough relaxation in PBEsol. Its band edges against the vacuum are HSE06's, with r²SCAN's shift by spin–orbit coupling. A slightly strained common cell, relaxed in r²SCAN+rVV10, adds the dipole that joining makes. It stands for a twisted or incommensurate stack, on which the spacing and binding depend. The sheets' mixing of states and screening of each other are left out, as are excitons, and an alloy is one ordered cell. All is in VASP, without spin polarisation.", "check_against_measurements": {"summary": "No barrier for electrons was scored against a measurement in this family. Five between dichalcogenides of Mo, W or Pt were missed by 0.07 eV on average (Baranowski 2017, Li 2021, Catanzaro 2023, Zhao 2024, Zhang 2025). The one that was found for another sheet, from MoS₂ into BN, is converted from two measurements for holes that disagree (Xing 2020, Huberich 2026), and the calculation is 1.3 eV under their mean. The barrier for holes failed its check, mostly through doubtful measurements that it missed by up to 2.8 eV, as from WSe₂ into SnS₂ (Zribi 2019). It was 0.4 to 0.5 eV too small into BN from three dichalcogenides (Ulstrup 2019, Sushko 2020, Magorrian 2022), and 0.4 too large from MoSe₂ into PbI₂ (Xiao 2020). From WS₂ into GaS it is 0.97 eV, against 0.58 for stoichiometric GaS and 0.92 for a sulphur-poor film (Lu 2021). The least change below is a guess from those misses. No binding energy was checked.", "properties": {"barrier for electrons": {"bar": "unchecked", "least_change_taken_as_resolved": "0.6 eV"}}, "failed": {"barrier for holes": "an error in a change of 1.12 eV, against a bar of 0.35 and 1.07 for predicting no change, mostly through three doubtful measurements among nine"}}, "caution": "Some of these results are doubtful; see the notes after them.", "first": {"name": "GeI2", "formula": "GeI2", "structure_type": "octahedra, like CdI₂", "edges_against_the_facing_vacuum_eV": {"r2SCAN": {"valence": -6.037, "conduction": -3.591}, "HSE06": {"valence": -6.323, "conduction": -3.517}, "HSE06_with_spin_orbit_shift": {"valence": -6.225, "conduction": -3.56}}, "edges_in_this_cell's_zone": ["0.31 Å⁻¹ from Γ", "Γ"], "gap_eV": 2.665, "least_direct_gap_eV": 3.06, "vacuum_rise_from_far_to_facing_side_eV": -0.0, "before_relaxing": {"symbols": ["I", "Ge", "I"], "cell": [[3.7037, 0.0, 0.0], [-1.85185, 3.207498, 0.0], [0.0, 0.0, 16.922763]], "positions": [[-0.0, 2.138332, 7.0], [0.0, 0.0, 8.461381], [1.85185, 1.069166, 9.922763]]}, "relaxed": {"symbols": ["I", "Ge", "I"], "cell": [[4.22701, 0.0, 0.0], [-2.113505, 3.660698, 0.0], [0.0, 0.0, 17.496438]], "positions": [[-0.0, 2.440465, 7.0], [-0.0, 0.0, 8.748219], [2.113505, 1.220233, 10.496438]]}}, "second": {"name": "SnSe2", "formula": "SnSe2", "structure_type": "octahedra, like CdI₂", "edges_against_the_facing_vacuum_eV": {"r2SCAN": {"valence": -6.34, "conduction": -5.214}, "HSE06": {"valence": -6.574, "conduction": -5.08}, "HSE06_with_spin_orbit_shift": {"valence": -6.52, "conduction": -5.068}}, "edges_in_this_cell's_zone": ["Γ", "M"], "gap_eV": 1.452, "least_direct_gap_eV": 1.83, "vacuum_rise_from_far_to_facing_side_eV": -0.0, "before_relaxing": {"symbols": ["Se", "Sn", "Se"], "cell": [[3.7037, 0.0, 0.0], [-1.85185, 3.207498, 0.0], [0.0, 0.0, 16.922763]], "positions": [[-0.0, 2.138332, 7.0], [0.0, 0.0, 8.461381], [1.85185, 1.069166, 9.922763]]}, "relaxed": {"symbols": ["Se", "Sn", "Se"], "cell": [[3.819432, 0.0, 0.0], [-1.909716, 3.307725, 0.0], [0.0, 0.0, 17.158352]], "positions": [[-0.0, 2.20515, 7.0], [-0.0, 0.0, 8.579176], [1.909716, 1.102575, 10.158352]]}}, "alignment": "type II, with electrons in SnSe₂ and holes in GeI₂, 1.24 eV apart", "barriers_from_first_into_second_eV": {"electron": -1.423, "hole": 0.21}, "stack": {"principal_strains": [[0.0124, 0.0124], [-0.0119, -0.0119]], "spacing_A": 3.629, "rigid_binding_meV_per_A2": 11.23, "rise_of_second_sheet_by_the_dipole_eV": 0.085, "before_relaxing": {"symbols": ["I", "Ge", "I", "I", "Ge", "I", "I", "Ge", "I", "I", "Ge", "I", "I", "Ge", "I", "I", "Ge", "I", "I", "Ge", "I", "Se", "Sn", "Se", "Se", "Sn", "Se", "Se", "Sn", "Se", "Se", "Sn", "Se", "Se", "Sn", "Se", "Se", "Sn", "Se", "Se", "Sn", "Se", "Se", "Sn", "Se", "Se", "Sn", "Se"], "cell": [[11.321789, 0.0, 0.0], [-5.660895, 9.804957, 0.0], [0.0, 0.0, 24.12879]], "positions": [[4.852196, 0.933806, 7.0], [7.278293, 1.400708, 8.748219], [5.660894, 3.268319, 10.496438], [4.043497, 5.13593, 7.0], [6.469594, 5.602833, 8.748219], [4.852195, 7.470444, 10.496438], [0.8087, 2.334514, 7.0], [3.234797, 2.801416, 8.748219], [1.617398, 4.669027, 10.496438], [3.234797, 9.338055, 7.0], [0.0, 0.0, 8.748219], [9.704391, 1.867611, 10.496438], [0.0, 6.536638, 7.0], [2.426098, 7.003541, 8.748219], [0.808699, 8.871152, 10.496438], [8.086993, 3.735222, 7.0], [-0.808699, 4.202125, 8.748219], [-2.426098, 6.069735, 10.496438], [-4.043496, 7.937347, 7.0], [-1.617398, 8.404249, 8.748219], [2.426097, 0.466903, 10.496438], [-1.576965, 5.617199, 17.12879], [-3.46393, 6.706638, 15.549614], [7.85786, 4.527759, 13.970438], [2.196965, 5.617199, 17.12879], [0.31, 6.706638, 15.549614], [0.31, 4.527759, 13.970438], [5.970895, 5.617199, 17.12879], [4.08393, 6.706638, 15.549614], [4.08393, 4.527759, 13.970438], [0.31, 2.348879, 17.12879], [-1.576965, 3.438319, 15.549614], [9.744825, 1.25944, 13.970438], [4.08393, 2.348879, 17.12879], [2.196965, 3.438319, 15.549614], [2.196965, 1.25944, 13.970438], [7.85786, 2.348879, 17.12879], [5.970895, 3.438319, 15.549614], [5.970895, 1.25944, 13.970438], [-3.46393, 8.885518, 17.12879], [0.31, 0.17, 15.549614], [5.970895, 7.796078, 13.970438], [0.31, 8.885518, 17.12879], [4.08393, 0.17, 15.549614], [-1.576965, 7.796078, 13.970438], [4.08393, 8.885518, 17.12879], [7.85786, 0.17, 15.549614], [2.196965, 7.796078, 13.970438]]}, "relaxed": {"symbols": ["I", "Ge", "I", "I", "Ge", "I", "I", "Ge", "I", "I", "Ge", "I", "I", "Ge", "I", "I", "Ge", "I", "I", "Ge", "I", "Se", "Sn", "Se", "Se", "Sn", "Se", "Se", "Sn", "Se", "Se", "Sn", "Se", "Se", "Sn", "Se", "Se", "Sn", "Se", "Se", "Sn", "Se", "Se", "Sn", "Se", "Se", "Sn", "Se"], "cell": [[11.321789, 0.0, 0.0], [-5.660895, 9.804957, 0.0], [0.0, 0.0, 24.279421]], "positions": [[4.853496, 0.933308, 7.003635], [7.276509, 1.400058, 8.732798], [5.663972, 3.269032, 10.467976], [4.043412, 5.134329, 7.006019], [6.470324, 5.602313, 8.734618], [4.836969, 7.467214, 10.45334], [0.810197, 2.333636, 7.004052], [3.235328, 2.80401, 8.732245], [1.630004, 4.668832, 10.457534], [3.234375, 9.339125, 7.002811], [0.000676, -0.001518, 8.724511], [9.705126, 1.881622, 10.435326], [0.000502, 6.536016, 7.0], [2.428006, 7.00417, 8.733435], [0.804237, 8.874034, 10.466808], [8.088069, 3.737705, 7.005808], [-0.809144, 4.20201, 8.730521], [-2.425157, 6.070911, 10.465833], [-4.045957, 7.936485, 7.003666], [-1.617813, 8.403449, 8.733119], [2.429649, 0.450798, 10.442214], [-1.579933, 5.621979, 17.271716], [-3.46197, 6.706353, 15.676387], [7.855333, 4.522048, 14.077781], [2.193491, 5.616035, 17.270809], [0.309864, 6.707275, 15.674717], [0.294483, 4.525785, 14.085737], [5.969163, 5.616491, 17.268448], [4.084405, 6.70603, 15.676084], [4.080426, 4.532242, 14.076703], [0.30872, 2.351645, 17.279421], [-1.578208, 3.438942, 15.683389], [9.74549, 1.246526, 14.100008], [4.088636, 2.349331, 17.271121], [2.196953, 3.440554, 15.681999], [2.192615, 1.273418, 14.095353], [7.855966, 2.350145, 17.27208], [5.970815, 3.438151, 15.672317], [5.970572, 1.256696, 14.077132], [-3.45962, 8.886052, 17.275587], [0.311418, 0.169136, 15.692048], [5.985629, 7.801755, 14.088685], [0.311647, 8.883912, 17.271519], [4.085664, 0.170139, 15.678028], [-1.574954, 7.803567, 14.077275], [4.081276, 8.879665, 17.276633], [7.856293, 0.167814, 15.680729], [2.202733, 7.789843, 14.078597]]}}, "notes_on_the_results": {"warnings": ["One barrier is too near zero for this method to settle the type of alignment."]}, "run_times": ["r²SCAN+rVV10 relaxation of a free sheet in VASP, on 8×8 k-points, 2 runs (3 atoms): 211 to 462 s each on 16 vCPUs (AMD EPYC).", "r²SCAN and HSE06 bands of a free sheet in VASP, on 12×12 k-points, 2 runs (3 atoms): 121 to 139 s each on 16 vCPUs (AMD EPYC, Intel Xeon).", "r²SCAN bands of a free sheet with spin–orbit coupling in VASP, on 24×24 k-points, 2 runs (3 atoms): 206 to 313 s each on 16 vCPUs (AMD EPYC).", "r²SCAN+rVV10 search for the stack's spacing in VASP, on 2×2 k-points (48 atoms): 548 s on 60 vCPUs (Intel Xeon).", "r²SCAN+rVV10 relaxation of the stack in VASP, on 2×2 k-points (48 atoms): 733 s on 60 vCPUs (Intel Xeon).", "r²SCAN+rVV10 energy and dipole of the stack in VASP, on 2×2 k-points (48 atoms): 319 s on 60 vCPUs (Intel Xeon).", "r²SCAN+rVV10 energy and dipole of the stack's lower sheet in VASP, on 2×2 k-points (21 atoms): 283 s on 60 vCPUs (Intel Xeon).", "r²SCAN+rVV10 energy and dipole of the stack's upper sheet in VASP, on 2×2 k-points (27 atoms): 100 s on 60 vCPUs (AMD EPYC)."]}